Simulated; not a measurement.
{"material": "amorphous Si₅₈Mg₄₂ oxynitride with 26% N", "nominal_atomic_percent": {"Mg": 17.51, "N": 15.16, "O": 43.14, "Si": 24.18}, "how_its_cells_were_made": "The learned potential PET-MAD-S 1.6 cooled 6 melts of about 101 atoms (starting temperature 3800 to 4100 K) at 83 to 90 K/ps, with its pressure corrected to DFT's, to 45% of their starting temperature, and then to 300 K in a few ps. VASP, in r²SCAN+rVV10 without spin, then relaxed each glass's atoms and volume at 0 K. Springs kept the hot anions from pairing. So fast a quench leaves more disorder than a real glass has, and the composition may really crystallise or unmix.", "cell": "Number 3 of 6. One cell's values scatter about the glass's.", "atoms_in_the_cell": {"Mg": 18, "N": 16, "O": 44, "Si": 25}, "structure": {"method": "A learned potential's quench, last relaxed in r²SCAN+rVV10 by our DFT code.", "cubic_cell_side_angstrom": 10.725, "positions_angstrom": {"Mg": [[7.26, 2.75, 3.02], [1.83, 10.39, 9.3], [6.25, 6.9, 0.43], [0.94, 5.0, 10.11], [7.88, 8.82, 0.77], [2.64, 9.47, 1.76], [4.67, 10.11, 9.7], [6.65, 2.63, 6.34], [1.41, 6.79, 2.91], [9.75, 10.6, 10.14], [10.07, 3.49, 2.2], [6.22, 10.48, 6.84], [4.4, 1.91, 1.17], [6.28, 6.13, 5.74], [5.24, 5.83, 8.51], [0.95, 2.88, 7.39], [10.52, 9.52, 2.77], [8.83, 9.31, 5.39]], "N": [[3.1, 6.25, 4.07], [7.7, 0.34, 10.34], [10.21, 5.84, 2.54], [8.05, 6.97, 1.67], [6.32, 5.0, 10.33], [0.08, 9.0, 9.26], [2.38, 2.28, 9.37], [8.94, 0.48, 4.43], [6.24, 1.59, 4.53], [3.28, 7.46, 1.72], [6.91, 0.11, 2.38], [6.78, 9.58, 5.05], [8.95, 3.31, 4.15], [5.15, 1.57, 9.75], [4.34, 5.73, 6.53], [4.23, 8.45, 5.79]], "O": [[2.0, 9.98, 5.8], [10.2, 6.8, 7.89], [8.12, 6.01, 4.42], [1.87, 6.86, 10.15], [5.1, 5.61, 1.9], [2.37, 1.96, 1.52], [7.17, 4.39, 5.97], [0.63, 0.81, 10.51], [3.31, 1.68, 3.87], [8.65, 2.08, 1.74], [4.29, 0.02, 1.21], [4.41, 3.84, 8.23], [10.24, 6.54, 10.55], [9.73, 4.91, 6.24], [5.56, 7.25, 3.84], [9.28, 10.16, 1.33], [4.54, 7.0, 9.93], [1.52, 10.61, 2.84], [8.85, 4.55, 0.49], [3.31, 10.07, 8.07], [6.01, 9.39, 8.41], [4.39, 0.39, 5.99], [8.48, 8.87, 7.62], [8.41, 5.07, 8.61], [6.93, 1.3, 7.71], [0.5, 2.16, 3.53], [5.9, 8.77, 0.99], [10.54, 8.88, 6.39], [4.65, 3.01, 5.82], [0.63, 3.49, 0.57], [0.7, 8.46, 1.23], [4.7, 9.61, 3.35], [1.94, 7.34, 6.3], [0.96, 8.33, 4.01], [10.5, 1.97, 6.16], [2.96, 9.16, 10.45], [6.62, 6.97, 7.5], [9.16, 8.32, 3.75], [7.73, 2.81, 9.58], [4.0, 3.75, 0.12], [7.59, 7.79, 9.85], [0.2, 4.34, 8.48], [5.83, 3.13, 1.78], [2.27, 3.81, 6.48]], "Si": [[5.37, 4.38, 0.84], [1.2, 8.58, 5.54], [7.11, 8.2, 8.39], [10.03, 8.37, 7.88], [6.84, 1.46, 9.36], [8.88, 6.85, 3.19], [7.81, 4.35, 9.94], [1.46, 2.18, 0.08], [5.38, 8.75, 4.56], [7.26, 0.25, 4.11], [4.21, 6.62, 2.88], [3.77, 4.14, 6.67], [5.49, 9.98, 1.95], [8.13, 0.65, 1.25], [3.99, 2.77, 9.42], [3.39, 6.83, 5.65], [9.87, 1.92, 4.7], [8.57, 4.58, 5.16], [9.32, 6.01, 1.08], [1.88, 1.41, 3.03], [3.29, 7.57, 0.02], [4.58, 1.64, 4.9], [0.53, 7.85, 10.49], [3.45, 9.84, 6.49], [9.79, 5.24, 7.81]]}}, "density": {"method": "The volume that VASP's r²SCAN+rVV10 gave after the learned potential's quench.", "known_error": "It was 4% from the measured density (root mean square) in 45 oxide glasses and dense films.", "g_per_cm3": 2.78}, "thermal_conductivity": {"method": "Calculated by the harmonic theory of Allen and Feldman, in r²SCAN+rVV10 without spin, by our plane-wave PAW DFT code. That relaxed the cell's atoms again at its volume, to 0.003 eV/Å, and found its force constants by perturbation theory, at 500 eV and Γ. They were interpolated to 4×4×4 wavevectors, with the long-ranged forces of the Born charges. A mode's diffusivity sums its couplings to the others by the heat flux, and we gave that sum's delta function a Gaussian's standard deviation of 1.4 meV, which is four spacings of the lower half of the modes. The modes have Bose–Einstein statistics, and the structure is frozen at every temperature. Anharmonicity, the long free paths of sound waves, any electrons' heat and a film's interfaces are left out.", "known_error": "It usually reads low, and it failed its check on films. For about 55 bulk oxide glasses at room temperature, it gave a median 0.8 of the measured value, and 0.65 to 1.1 for eight in ten. About a quarter of those were measured as diffusivities, which we multiplied by our own heat capacities. For 19 oxide and nitride films the median was 0.8 too, but that range was 0.5 to 1.6, and it predicted the changes between one laboratory's films no better than assuming none. In–Zn and In–Ga–Zn oxides read 0.45 to 0.75, and no oxide of Hf or Zr could be checked. Other temperatures are nearly unchecked, and the cold values can be much lower still, as Si₃N₄'s was at 100 K.", "at_300_k_w_per_m_k": 1.16, "along_x_y_and_z_at_300_k_w_per_m_k": [1.18, 1.13, 1.17], "by_temperature_w_per_m_k": {"100 K": 0.524, "150 K": 0.772, "200 K": 0.946, "250 K": 1.07, "300 K": 1.16, "400 K": 1.27, "500 K": 1.34, "600 K": 1.39}}, "dielectric_response": {"method": "Perturbation theory in r²SCAN+rVV10 by our DFT code, on a shifted 2×2×2 mesh, with the ions' part from the harmonic modes at Γ. One soft mode can dominate that part in a cell.", "known_error": "These weren't themselves checked against measurements. In 356 oxide cells both constants were a median 2% above those of a method in VASP, whose static constant erred by about 25% against measured oxides. That one was 1.6 to 1.8 times too high for five of nine films with much La or Zr, and only 0.4 to 0.6 of the four highest measured constants, those of Nb₂O₅, SrTa₂O₆, LaLuO₃ and a bismuth borate.", "electronic_dielectric_constant": 2.88, "static_dielectric_constant": 8.1, "mean_born_charges_e": {"Mg": 2.05, "N": -2.11, "O": -1.82, "Si": 3.07}}, "run_times": ["r²SCAN+rVV10 relaxation, perturbation theory with a field and Allen–Feldman sums in our DFT code (103 atoms): 413 s on 16 vCPUs (AMD EPYC)."]}